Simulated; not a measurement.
{"formula": "Hf2Cd", "space_group": "I4/mmm", "property": "surface energy and work function", "of": {"face": "(0 0 1)", "terminations": ["Cd, with Hf at 2.37 Å beneath it as cut", "Hf, with Hf at 2.15 Å beneath it as cut"]}, "method": {"name": "r²SCAN on a slab", "program": "dft", "known_error": "In our r²SCAN tests, work functions were 0.2 eV too low on average and up to 0.7 (37 faces of 16 crystals), and five elements' mean surface energies within 21% of measurement; compounds' are untested."}, "notes": ["The surface stress is rough: in our test on one face of a metal, it went from 0.8 to 1.9 N/m with the mesh and the thickness.", "The cut breaks 42.6 Hf–Cd (3.21 Å) bonds per nm², for the two new faces together.", "The slab's two sides differ, so its energy and stress are their means, and any pair of numbers is in the order of the terminations.", "The slab is bare and stoichiometric. A learned potential (PET-OMat) chose its cut and starting positions, from which r²SCAN relaxed it, with its middle held. A reconstruction may have been missed, and no other thickness was tried.", "The values leave out spin–orbit coupling."], "structure": {"cell": {"a": 3.065, "c": 13.796}, "sites": [["Hf", "4e", 0, 0, 0.3279], ["Cd", "2a", 0, 0, 0]], "relaxed_in": "r²SCAN", "starting_structure": "a calculated one from the Materials Project", "slab": {"atoms": 6, "thickness_A": 13.8, "surface_cell": {"a": 3.06, "b": 3.06, "gamma": 90.0}}}, "values": {"mean_surface_energy_J_per_m2": 1.48, "work_function_eV": [3.52, 4.15], "mean_tensile_surface_stress_averaged_over_directions_N_per_m": -0.2, "outer_atoms_move_out_from_slab_middle_A": [{"Cd": -0.14}, {"Hf": -0.07}]}, "ground_state": {"method": "r²SCAN", "program": "dft", "energy_above_hull_meV_per_atom": 0, "magnetic_order": "none"}, "run_times": {"this_property": ["The learned potential PET-OMat, first guess at the structure, which DFT may not use (3 atoms): 15 s on 4 vCPUs (AMD EPYC).", "The learned potential PET-OMat, screening and relaxations of candidate slabs, 3 runs (at most 112 atoms): from 26 s (1 face) to 93 s (13 faces) on 16 vCPUs (AMD EPYC), summing to 2.5 min.", "r²SCAN relaxation in a fixed cell, 2 runs (cell with vacuum, 4 steps): 36 s (6 atoms, 144 k-points) and 95 s (18 atoms, 60 k-points) on 4 vCPUs.", "r²SCAN relaxation in a fixed cell, 2 runs (cell with vacuum): 49 s (15 atoms, 60 k-points, 5 steps) and 73 s (30 atoms, 36 k-points, 4 steps) on 16 vCPUs (AMD EPYC).", "r²SCAN single point, 5 runs: from 30 s (6 atoms, 324 k-points, cell with vacuum) to 76 s (3 atoms, 3,276 k-points) on 4 vCPUs, summing to 4.3 min.", "r²SCAN single point, 3 runs (cell with vacuum): from 53 s (18 atoms, 126 k-points) to 71 s (30 atoms, 72 k-points) on 16 vCPUs (AMD EPYC), summing to 3.1 min.", "Together these used 2.5 vCPU-hours.", "These runs were for 4 cuts of its faces together."]}}